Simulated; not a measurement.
{"formula": "NaLiH2", "space_group": "R-3m", "property": "refractive index and optical absorption", "method": {"name": "r²SCAN by independent particles, moved to HSE06's gap, without excitons, local fields, phonons or spin–orbit coupling", "program": "dft", "known_error": "In our tests on 54 crystals with direct gaps over 1.2 eV, it missed the refractive index measured below the gap by 3% on average, while Abbe numbers were about a quarter too high, and absorption near the edge was often only half the measured."}, "notes": ["Coordinates of k are in the reciprocal axes of the conventional cell.", "The remaining notes are on the crystal's structure and ground state.", "The gap in r²SCAN is typically 20 to 30% too narrow, by our tests."], "structure": {"cell": {"a": 3.132, "c": 15.423}, "sites": [["Na", "3a", 0, 0, 0], ["Li", "3b", 0, 0, 0.5], ["H", "6c", 0, 0, 0.2406]], "relaxed_in": "r²SCAN", "starting_structure": "a calculated one from the Alexandria database"}, "values": {"refractive_index_at_long_wavelengths": 1.74, "electronic_permittivity": 3.04, "refractive_index_at_589_nm": 1.8, "refractive_index_at_589_nm_by_polarisation": {"across c": 1.8, "along c": 1.79}, "birefringence_at_long_wavelengths": 0.014, "birefringence_at_589_nm": 0.017, "abbe_number": 20, "onset_of_direct_absorption_at_1_per_μm_eV": 5.22, "onset_above_band_gap_eV": 0.07, "onset_of_direct_absorption_at_10_per_μm_eV": 5.23, "direct_absorption_at_589_nm_per_μm": 0, "efficiency_of_an_ideal_solar_cell_0.5_μm_thick_by_direct_absorption_percent": 0.0}, "ground_state": {"method": "r²SCAN", "program": "dft", "energy_above_hull_meV_per_atom": 44, "magnetic_order": "none"}, "notes_on_the_results": {"notes": ["Every transition is moved up by 0.44 eV, which makes the least direct gap 5.22 eV, as in HSE06. The band gap in HSE06 is 5.15 eV, and without phonons nothing is absorbed between the two.", "The transition across r²SCAN's least direct gap, at the zone-boundary point k = (0, 0.5, 1), is allowed: its Kane energy 2|p|²/m is 6.52 eV, as a mean over polarisations (6.7 across c and 6.2 along c).", "Up to 12 eV, the mean ε₂, smoothed by 0.1 eV, has a peak of 9.9 at 6.7 eV.", "The onsets share the error of HSE06's gap. In our tests on crystals other than halides to which it gave 4 to 6 eV, HSE06 missed 14 measured band gaps by 0.4 eV on average, nearly always too narrow, and 28 edges of absorption by as much, either way."]}, "run_times": {"this_property": ["HSE06 single point with band energies (4 atoms, 108 k-points, bands at 3 k-points): 7 s on 16 vCPUs (Intel Xeon).", "r²SCAN single point with independent-particle optics (4 atoms, 392 k-points, 19 bands, k·p interpolation between the k-points): 11 s on 4 vCPUs (Intel Xeon).", "r²SCAN single point with independent-particle optics (4 atoms, 392 k-points, 1 k-point for the optics, 8 empty bands): 3 s on 4 vCPUs (Intel Xeon).", "Together these used 2.8 vCPU-minutes."]}}